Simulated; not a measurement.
{"subject": "A step of wet etching: the Si–Si bond of SiF–Si at a corner of a ten-atom cage cut from silicon and capped with H, as on a (111) face, attacked in water by OH⁻ with N(CH₃)₄⁺, with 3 further water molecules", "context": "The cluster is a free molecule that stands for one site of silicon, with no lattice to hold it. The etchant is met in concentrated TMAH. Clusters and etchants are crossed systematically, so this needn't be a workable etch, and one step's rate isn't a film's etch rate.", "cluster_smiles": "F[Si:1]12[SiH2][SiH]3[SiH2][SiH]([SiH2][SiH]([SiH2]3)[SiH2:2]1)[SiH2]2", "etchant_smiles": "[OH-:3].C[N+](C)(C)C", "numbered_atoms": "1 is the centre, 2 leaves it, and 3 or an atom like it attacks. Protons on N, O, S and halogens are free to move, so the names are of the starting forms.", "total_charge": 0, "method": {"search": "A learned potential (OrbMol-v2), with a correction for the solvent that we fitted to DFT, searched at random for the complexes, intermediates and saddles, with protons passing directly or by way of the other molecules. It kept only paths on which the named etchant breaks the named bond, though a water may bind the centre too, and which leave the cluster's other bonds whole. So an attack by another of the molecules, on another bond or on a capping group may be faster. Most of that search ran on a quicker network that we taught to copy the potential, which then refined the lowest. All structures are closed shells, so no path by way of radicals, or of the solid's own electrons and holes, was searched.", "structures_and_vibrations": "B3LYP-D4 in PySCF, in a C-PCM continuum of water with SMD's radii (but at least 2 Å for metals), then converged the lowest candidates, followed each saddle downhill to both its ends by relaxations in short steps, and gave the vibrations, by differences of its forces. Its basis is def2-SVP on H to F, and def2-TZVP on heavier atoms without the main groups' f functions, with diffuse functions on N, chalcogens and halogens. Every structure, vibration and energy here is from DFT or beyond. ", "energies": "Final energies are single points by PySCF, in the def2-TZVPD basis with density fitting, in SMD's continuum of water at 25 °C, with SMD18's radii for Br and I and at least 2 Å for each metal. Elements past Kr have def2's scalar-relativistic core potentials, and there is no other relativity, no spin–orbit coupling and no counterpoise correction. The second continuum is C-PCM, with 1.2 times the van der Waals radii (1.32 Å for H, and at least 2.4 Å for metals) and no surface tensions. The values in a vacuum are on the same structures. There most ions with two or more negative charges don't bind their last electrons, which only the basis holds in. CCSD(T) is a composite estimate of its basis limit in a vacuum, with ωB97M-V's solvation energy added: Hartree–Fock in quadruple zeta, MP2's correlation extrapolated from triple and quadruple zeta (both by PySCF), and Psi4's DLPNO-CCSD(T) less its local MP2 in triple zeta, with its normal cut-offs, but for a tight one on pairs and looser ones on triples. The bases are jun-cc-pV(n+d)Z for H, B to F and Al to Cl, cc-pwCVnZ for the d block, and aug-cc-pwCVnZ less its highest diffuse shell for the heavier p block, with core potentials from Cu on. The d block's outer cores and the heavier p block's d shells are correlated, and other cores are frozen. On 14 small reactions of ours, the local approximation was 0.014 eV (0.6% of their mean size) from canonical CCSD(T) on average, and at most 0.04 eV (3%), and bound every complex a little too weakly.", "charges_and_bond_orders": "Charges, Wiberg's bond orders (both in intrinsic atomic orbitals) and frontier levels are ωB97M-V's in SMD. Atoms are numbered by their lines in that point's own structure, and angles are in degrees.", "free_energies": "A free energy adds to each method's energy the zero-point and thermal terms of a rigid rotor and harmonic oscillator, with Grimme's free-rotor entropy for soft modes, at 1 mol/L. Each state is the lowest arrangement that was found for it, with no symmetry number or entropy of conformers, so values are for one bond. Changes of conformer and of hydrogen bonds, the moves of protons away from an intermediate's centre or within the reactants' and products' complexes, and a metal's uptake of water are all taken to be fast.", "barriers_and_rates": "The barrier is the largest rise in free energy along the path, from the separate reactants, their complex, or any intermediate that is reached before that rise's top. B3LYP-D4, with estimated thermal terms, judges which minima off the path are so reached. But where such a minimum seemed deep enough to raise the barrier, and its way in lay within about 30 kJ/mol of that top, ωB97M-V at 25 °C settles it for all methods. Every method's barrier is along the path that is lowest by ωB97M-V, which needn't be its own lowest. Rates are Eyring's, with no tunnelling or recrossing. The continuum is that of pure water at 25 °C at every temperature, which is a rough stand-in for a hot or concentrated bath, and its own entropy is counted in the energy. Bringing molecules together costs a gas's entropy here, so a barrier from the separate reactants probably grows too fast with temperature, by roughly 15 kJ/mol in 100 K, and these rates give no reliable activation energy."}, "known_errors": "These calculations missed their check against measurements, in every method. On 31 measured rates of molecules in water, ωB97M-V's barriers are 13 kJ/mol (17%) off on average, which is over a hundredfold in rate. It orders 49 of 53 clearly different pairs of molecules' rates rightly, but its differences are about as far off as the measured ones are large. Against 19 etch rates of Si, Ge and their compounds, each taken as one site's barrier, it's 27 kJ/mol (30%) off, and orders only 16 of 21 clear pairs rightly, so it doesn't predict selectivities. Its 22 activation energies are 30 kJ/mol (51%) too low on average. No molecule tested an oxidation, fluoride's attack on Si, or any bond of Si or Ge but Si–O, and nothing tested HfO₂, ZrO₂, a low-k film or any III–V compound but AlN. For Si–Si and Si–H bonds, ωB97M-V's barriers are 4 kJ/mol (5%) off on average against five etch rates of silicon, in baths with no oxidant. Water's own path also runs in such a bath, so a barrier above water's doesn't mean that this etchant slows the step. In our own tests, three new searches in place of the one, with an earlier and less thorough way of following them up, moved 102 barriers by 4 kJ/mol (6%) on average, 13 of them by over 10, and by at most 26. Converging and vibrating the structures again in a triple-zeta basis on every atom moved 21 smaller cases' barriers by 1.2 kJ/mol (1.4%) on average, and by at most 4. The forces leave out the grid's response. Adding it, on a finer grid, moved 34 structures' free energies by 0.3 kJ/mol on average (0.4% of a typical barrier), and by at most 3.", "separate_reactants": {"about": "The zero of every level is the cluster alone at 1 mol/L, and the etchant together with its waters at 1 mol/L, each in the continuum. That leaves out the coming together of C₄H₁₂N⁺ and OH⁻ from a dilute bath, whose free energy is +6 kJ/mol by ωB97M-V at 1 mol/L, from three waters round each.", "cluster": {"centre": "Si2", "centre's_charge": 0.58, "centre's_neighbours": [{"atoms": "Si2–Si10", "group": "SiH₂(Si), which leaves", "length_ang": 2.349, "bond_order": 0.96, "charge": 0.2}, {"atoms": "Si2–F1", "group": "F", "length_ang": 1.654, "bond_order": 0.59, "charge": -0.59, "hydrogen_bonds_accepted": 0, "angle_from_the_leaving_atom": 108}, {"atoms": "Si2–Si3", "group": "SiH₂(Si)", "length_ang": 2.35, "bond_order": 0.96, "charge": 0.2, "angle_from_the_leaving_atom": 110}, {"atoms": "Si2–Si11", "group": "SiH₂(Si)", "length_ang": 2.35, "bond_order": 0.96, "charge": 0.2, "angle_from_the_leaving_atom": 110}], "highest_filled_eV": -9.364, "lowest_empty_eV": -0.008}, "etchant_with_its_waters": {"molecules": "C₄H₁₂N⁺ + OH⁻ + 3 H₂O", "highest_filled_eV": -9.823}}, "mechanism": "associative: the centre takes a new group, and the bond breaks afterwards", "lowest_path_found": [{"point": "the reactants' complex", "molecules": "Si₁₀H₁₅F + C₄H₁₂N⁺ + OH⁻ + 3 H₂O", "free_energy_at_25_C_kJ_per_mol": {"ωB97M-V": 24.8, "PBE0-D3(BJ)": 23.9, "r²SCAN-D4": 28.0, "LC-ωPBE-D3(BJ)": 24.1, "ωB97M-V in C-PCM": 36.9}, "energy_without_thermal_terms_by_ωB97M-V_kJ_per_mol": -34.2, "centre": "Si2", "centre's_charge": 0.56, "centre's_neighbours": [{"atoms": "Si2–Si10", "group": "SiH₂(Si), which leaves", "length_ang": 2.35, "bond_order": 0.96, "charge": 0.21}, {"atoms": "Si2–F1", "group": "F", "length_ang": 1.66, "bond_order": 0.58, "charge": -0.57, "hydrogen_bonds_accepted": 1, "angle_from_the_leaving_atom": 108}, {"atoms": "Si2–Si3", "group": "SiH₂(Si)", "length_ang": 2.349, "bond_order": 0.96, "charge": 0.21, "angle_from_the_leaving_atom": 110}, {"atoms": "Si2–Si11", "group": "SiH₂(Si)", "length_ang": 2.349, "bond_order": 0.97, "charge": 0.2, "angle_from_the_leaving_atom": 109}], "imaginary_modes_counted_as_real_per_cm": ["15i"]}, {"point": "saddle 1", "what": "Between the two ends of its descents, Si2–O18 forms.", "unstable_mode_per_cm": "69i", "that_mode_mostly_changes": ["Si2–O18"], "free_energy_at_25_C_kJ_per_mol": {"ωB97M-V": 42.2, "PBE0-D3(BJ)": 44.3, "r²SCAN-D4": 42.5, "LC-ωPBE-D3(BJ)": 45.8, "ωB97M-V in C-PCM": 40.9}, "energy_without_thermal_terms_by_ωB97M-V_kJ_per_mol": -19.2, "centre": "Si2", "centre's_charge": 0.61, "centre's_neighbours": [{"atoms": "Si2–Si10", "group": "SiH₂(Si), which leaves", "length_ang": 2.372, "bond_order": 0.93, "charge": 0.17}, {"atoms": "Si2–F1", "group": "F", "length_ang": 1.652, "bond_order": 0.59, "charge": -0.59, "hydrogen_bonds_accepted": 0, "angle_from_the_leaving_atom": 102}, {"atoms": "Si2–Si3", "group": "SiH₂(Si)", "length_ang": 2.347, "bond_order": 0.96, "charge": 0.21, "angle_from_the_leaving_atom": 106}, {"atoms": "Si2–Si11", "group": "SiH₂(Si)", "length_ang": 2.348, "bond_order": 0.96, "charge": 0.22, "angle_from_the_leaving_atom": 104}, {"atoms": "Si2–O18", "group": "OH", "length_ang": 3.014, "bond_order": 0.06, "charge": -0.94, "hydrogen_bonds_accepted": 2, "angle_from_the_leaving_atom": 173}], "other_imaginary_modes_counted_as_real_per_cm": ["17i"]}, {"point": "intermediate 1", "what": "an adduct", "molecules": "Si₁₀H₁₆OF⁻ + C₄H₁₂N⁺ + 3 H₂O", "free_energy_at_25_C_kJ_per_mol": {"ωB97M-V": -25.8, "PBE0-D3(BJ)": -17.7, "r²SCAN-D4": -15.3, "LC-ωPBE-D3(BJ)": -14.9, "ωB97M-V in C-PCM": -31.9}, "energy_without_thermal_terms_by_ωB97M-V_kJ_per_mol": -102.3, "centre": "Si2", "centre's_charge": 0.81, "centre's_neighbours": [{"atoms": "Si2–Si10", "group": "SiH₂(Si), which leaves", "length_ang": 2.36, "bond_order": 0.91, "charge": 0.14}, {"atoms": "Si2–F1", "group": "F", "length_ang": 1.825, "bond_order": 0.35, "charge": -0.64, "hydrogen_bonds_accepted": 1, "angle_from_the_leaving_atom": 91}, {"atoms": "Si2–Si3", "group": "SiH₂(Si)", "length_ang": 2.492, "bond_order": 0.75, "charge": 0.03, "angle_from_the_leaving_atom": 93}, {"atoms": "Si2–Si11", "group": "SiH₂(Si)", "length_ang": 2.359, "bond_order": 0.92, "charge": 0.17, "angle_from_the_leaving_atom": 121}, {"atoms": "Si2–O12", "group": "OH", "length_ang": 1.719, "bond_order": 0.66, "charge": -0.86, "hydrogen_bonds_accepted": 1, "angle_from_the_leaving_atom": 119}]}, {"point": "saddle 2", "what": "Between the two ends of its descents, Si2–Si10 breaks and H36 moves from O12 to Si10.", "unstable_mode_per_cm": "790i", "that_mode_mostly_changes": ["O12–H36", "Si10–H36"], "free_energy_at_25_C_kJ_per_mol": {"ωB97M-V": 4.9, "PBE0-D3(BJ)": 11.5, "r²SCAN-D4": 5.0, "LC-ωPBE-D3(BJ)": 23.2, "ωB97M-V in C-PCM": 1.3}, "energy_without_thermal_terms_by_ωB97M-V_kJ_per_mol": -39.3, "centre": "Si2", "centre's_charge": 1.12, "centre's_neighbours": [{"atoms": "Si2–Si10", "group": "SiH₂(Si), which leaves", "length_ang": 4.075, "bond_order": 0, "charge": -0.15}, {"atoms": "Si2–F1", "group": "F", "length_ang": 1.652, "bond_order": 0.6, "charge": -0.58, "hydrogen_bonds_accepted": 1, "angle_from_the_leaving_atom": 148}, {"atoms": "Si2–Si3", "group": "SiH₂(Si)", "length_ang": 2.369, "bond_order": 0.92, "charge": 0.15, "angle_from_the_leaving_atom": 89}, {"atoms": "Si2–Si11", "group": "SiH₂(Si)", "length_ang": 2.369, "bond_order": 0.92, "charge": 0.14, "angle_from_the_leaving_atom": 92}, {"atoms": "Si2–O12", "group": "OH", "length_ang": 1.635, "bond_order": 0.8, "charge": -0.91, "hydrogen_bonds_accepted": 2, "angle_from_the_leaving_atom": 42}], "other_changing_bonds": [{"atoms": "Si10–H36", "length_ang": 1.91, "bond_order": 0.45}, {"atoms": "O12–H36", "length_ang": 1.165, "bond_order": 0.46}]}, {"point": "the products' complex", "molecules": "Si₁₀H₁₆OF⁻ + C₄H₁₂N⁺ + 3 H₂O", "free_energy_at_25_C_kJ_per_mol": {"ωB97M-V": -97.9, "PBE0-D3(BJ)": -73.3, "r²SCAN-D4": -87.2, "LC-ωPBE-D3(BJ)": -81.0, "ωB97M-V in C-PCM": -102.9}, "energy_without_thermal_terms_by_ωB97M-V_kJ_per_mol": -160.4, "centre": "Si2", "centre's_charge": 1.15, "centre's_neighbours": [{"atoms": "Si2–Si10", "group": "SiH₃(Si), which leaves", "length_ang": 4.61, "bond_order": 0, "charge": 0.39}, {"atoms": "Si2–F1", "group": "F", "length_ang": 1.667, "bond_order": 0.55, "charge": -0.61, "hydrogen_bonds_accepted": 0}, {"atoms": "Si2–Si3", "group": "SiH₂(Si)", "length_ang": 2.371, "bond_order": 0.89, "charge": 0.12}, {"atoms": "Si2–Si11", "group": "SiH₂(Si)", "length_ang": 2.371, "bond_order": 0.89, "charge": 0.12}, {"atoms": "Si2–O12", "group": "O", "length_ang": 1.587, "bond_order": 1.02, "charge": -1.04, "hydrogen_bonds_accepted": 2}]}], "barrier": {"at_25_C_kJ_per_mol": {"ωB97M-V": 42.2, "PBE0-D3(BJ)": 44.3, "r²SCAN-D4": 42.5, "LC-ωPBE-D3(BJ)": 45.8, "ωB97M-V in C-PCM": 40.9}, "range_over_the_methods_kJ_per_mol": 4.9, "that_range_as_percent_of_ωB97M-V's_barrier": 12, "by_ωB97M-V_it_runs": "from the separate reactants to saddle 1", "its_parts_by_ωB97M-V_kJ_per_mol": {"energy_in_a_vacuum": -55.4, "the_continuum": 36.2, "zero_point_energy": 4.2, "thermal_enthalpy": 0.4, "minus_T_times_entropy": 56.8}, "the_same_rise_by_the_structures'_B3LYP-D4_kJ_per_mol": 52.0}, "rates": [{"celsius": 25, "barrier_by_ωB97M-V_kJ_per_mol": 42.2, "log10_of_the_rate_per_second_with_1_mol_per_L_of_etchant_with_its_parts_together": {"ωB97M-V": 5.4, "PBE0-D3(BJ)": 5.0, "r²SCAN-D4": 5.3, "LC-ωPBE-D3(BJ)": 4.8, "ωB97M-V in C-PCM": 5.6}}, {"celsius": 80, "barrier_by_ωB97M-V_kJ_per_mol": 53.2, "log10_of_the_rate_per_second_with_1_mol_per_L_of_etchant_with_its_parts_together": {"ωB97M-V": 5.0, "PBE0-D3(BJ)": 4.7, "r²SCAN-D4": 5.0, "LC-ωPBE-D3(BJ)": 4.5, "ωB97M-V in C-PCM": 5.2}}], "net_reaction": {"about": "That bond's reaction with the neutral reagent, between separate molecules in the continuum with no explicit water, each at 1 mol/L but for water, which is pure. Against eight measured equilibria, ωB97M-V's net reactions are 28 kJ/mol (109%) too favourable for the four in which HF replaces a borate's OH, and 6 (47%) off on average for the rest.", "smiles": "F[Si]12[SiH2][SiH]3[SiH2][SiH]([SiH2][SiH]([SiH2]3)[SiH2]1)[SiH2]2 + O >> O[Si]1(F)[SiH2][SiH]2[SiH2][SiH]([SiH3])[SiH2][SiH]([SiH2]2)[SiH2]1", "free_energy_at_25_C_kJ_per_mol": {"ωB97M-V": -60.0, "PBE0-D3(BJ)": -38.3, "r²SCAN-D4": -51.3, "LC-ωPBE-D3(BJ)": -45.9, "CCSD(T)": -49.3, "ωB97M-V in C-PCM": -61.3}, "energy_without_thermal_terms_by_ωB97M-V_kJ_per_mol": -82.3}, "other_saddles_or_held_points": {"about": "These are the structures' own B3LYP-D4 energies, with no thermal terms, above the reactants' complex. None is on the paths above.", "list": [{"between": ["intermediate 1", "an intermediate with the bond broken and a new group on the centre"], "is_a_saddle": false, "energy_kJ_per_mol": -9.6, "changing_bonds_ang": ["Si–Si 3.82"]}, {"between": ["the products' complex", "an intermediate with the bond broken and a new group on the centre"], "is_a_saddle": true, "energy_kJ_per_mol": -9.1, "changing_bonds_ang": ["Si–H 1.86", "O–H 1.21"]}]}, "starts_in_the_search": 8562, "series": ["A bond at a corner of a ten-atom cage cut from silicon and capped with H, as on a (111) face, in which what changes is the centre's groups", "Si–Si bonds of a centre with F in cages cut from silicon, in which what changes is the site", "SiF–Si at a corner of a ten-atom cage cut from silicon and capped with H, as on a (111) face with each etchant"], "structures_ang": {"the separate cluster": ["F 1.876 -2.134 2.765", "Si 1.092 -1.247 1.609", "Si -1.159 -1.917 1.536", "Si -2.263 -0.641 -0.101", "Si -1.252 -1.003 -2.188", "Si 1.004 -0.361 -2.099", "Si 1.149 1.914 -1.541", "Si 0.135 2.288 0.543", "Si -2.117 1.635 0.453", "Si 1.247 1.026 2.183", "Si 2.115 -1.638 -0.469", "H -1.791 -1.705 2.868", "H -1.241 -3.365 1.202", "H -3.694 -1.060 -0.152", "H -1.957 -0.202 -3.227", "H -1.356 -2.441 -2.560", "H 1.651 -0.600 -3.421", "H 0.465 2.729 -2.583", "H 2.577 2.332 -1.489", "H 0.230 3.733 0.900", "H -2.766 1.877 1.772", "H -2.832 2.444 -0.571", "H 0.624 1.248 3.517", "H 2.680 1.425 2.260", "H 2.031 -3.086 -0.804", "H 3.552 -1.252 -0.402"], "the reactants' complex": ["F -1.748 -2.472 -2.043", "Si -0.650 -1.256 -2.314", "Si 1.464 -1.970 -1.579", "Si 3.015 -0.258 -2.009", "Si 2.400 1.712 -0.894", "Si 0.242 2.360 -1.552", "Si 0.306 2.818 -3.855", "Si 0.949 0.891 -5.032", "Si 3.069 0.182 -4.314", "Si -0.598 -0.831 -4.625", "Si -1.359 0.678 -1.185", "O -1.161 -3.624 1.203", "C -0.044 1.777 2.832", "N 0.552 0.516 3.385", "C -0.231 0.080 4.587", "C 1.976 0.770 3.778", "C 0.506 -0.561 2.344", "O -3.616 0.364 2.587", "O -4.195 -1.895 -0.482", "O -3.184 -2.128 1.928", "H 1.422 -2.287 -0.126", "H 1.850 -3.203 -2.319", "H 4.362 -0.703 -1.548", "H 2.473 1.519 0.578", "H 3.354 2.795 -1.263", "H -0.168 3.586 -0.808", "H -1.035 3.266 -4.323", "H 1.280 3.912 -4.123", "H 0.979 1.176 -6.495", "H 3.469 -1.043 -5.060", "H 4.075 1.244 -4.592", "H -0.196 -2.066 -5.353", "H -1.956 -0.432 -5.085", "H -2.659 1.121 -1.758", "H -1.546 0.410 0.261", "H -0.414 -3.025 1.066", "H -0.010 2.547 3.611", "H -1.078 1.572 2.538", "H 0.546 2.087 1.962", "H -0.182 0.874 5.341", "H 0.214 -0.844 4.974", "H -1.269 -0.093 4.280", "H 1.992 1.563 4.535", "H 2.531 1.080 2.885", "H 2.395 -0.158 4.186", "H 0.959 -1.467 2.761", "H -0.540 -0.745 2.076", "H 1.068 -0.222 1.467", "H -3.438 -0.606 2.337", "H -3.190 0.878 1.886", "H -3.816 -2.003 0.453", "H -3.475 -2.174 -1.069", "H -3.761 -2.685 2.471", "H -1.928 -3.027 1.498"], "saddle 1": ["F -3.640 -1.355 2.203", "Si -2.657 -1.666 0.913", "Si -0.452 -0.934 1.241", "Si 0.857 -1.702 -0.556", "Si -0.067 -0.924 -2.566", "Si -2.207 -1.838 -2.872", "Si -2.072 -4.180 -2.861", "Si -1.231 -4.892 -0.791", "Si 0.943 -4.045 -0.565", "Si -2.551 -4.035 0.952", "Si -3.658 -1.157 -1.149", "O -0.442 3.658 1.897", "C 2.245 2.217 -0.805", "N 3.207 2.479 0.314", "C 2.825 1.655 1.507", "C 3.166 3.934 0.676", "C 4.593 2.112 -0.125", "O -3.017 1.319 1.133", "O -2.178 2.051 3.406", "O -1.550 2.620 -0.471", "H 0.054 -1.561 2.497", "H -0.298 0.532 1.365", "H 2.239 -1.162 -0.403", "H -0.155 0.564 -2.530", "H 0.808 -1.297 -3.712", "H -2.765 -1.372 -4.176", "H -3.425 -4.756 -3.096", "H -1.178 -4.649 -3.956", "H -1.212 -6.382 -0.732", "H 1.798 -4.516 -1.691", "H 1.555 -4.525 0.706", "H -3.928 -4.598 0.845", "H -1.985 -4.497 2.252", "H -4.028 0.267 -1.338", "H -4.904 -1.970 -1.258", "H -0.990 3.122 2.514", "H 2.519 2.850 -1.657", "H 1.233 2.454 -0.459", "H 2.315 1.159 -1.079", "H 1.811 1.936 1.812", "H 3.540 1.859 2.312", "H 2.858 0.597 1.223", "H 3.460 4.519 -0.203", "H 2.145 4.187 0.982", "H 3.867 4.106 1.502", "H 4.605 1.046 -0.378", "H 5.285 2.317 0.700", "H 4.852 2.717 -1.001", "H -3.967 1.366 0.963", "H -2.184 2.060 0.140", "H -2.574 1.717 2.500", "H -1.742 1.280 3.798", "H -0.728 3.339 1.010", "H -0.996 1.974 -0.930"], "intermediate 1": ["F -0.159 1.965 0.272", "Si -0.492 1.216 -1.358", "Si -0.925 0.458 -3.692", "Si -1.373 -1.820 -4.107", "Si -3.258 -2.473 -2.877", "Si -2.919 -1.812 -0.653", "Si -1.060 -2.971 0.181", "Si 0.838 -2.486 -1.107", "Si 0.402 -3.132 -3.319", "Si 1.384 -0.196 -1.126", "Si -2.618 0.522 -0.607", "O -0.288 2.784 -2.032", "C 0.828 1.503 4.191", "N 0.248 0.156 3.877", "C -0.124 -0.539 5.151", "C 1.264 -0.661 3.139", "C -0.972 0.327 3.021", "O 1.996 3.158 -3.507", "O 3.757 2.918 -1.413", "O 2.201 3.220 0.899", "H 0.220 0.780 -4.610", "H -2.087 1.179 -4.315", "H -1.602 -2.122 -5.554", "H -3.478 -3.946 -2.960", "H -4.487 -1.813 -3.404", "H -4.118 -2.166 0.166", "H -0.832 -2.642 1.614", "H -1.330 -4.437 0.108", "H 1.997 -3.264 -0.573", "H 0.075 -4.585 -3.394", "H 1.626 -2.913 -4.143", "H 2.287 -0.012 -2.303", "H 2.227 0.078 0.074", "H -2.976 0.994 0.764", "H -3.666 1.085 -1.514", "H -0.160 3.467 -1.355", "H 1.093 1.995 3.248", "H 1.721 1.361 4.812", "H 0.076 2.090 4.730", "H -0.544 -1.520 4.900", "H -0.867 0.072 5.676", "H 0.779 -0.654 5.763", "H 2.148 -0.778 3.776", "H 0.824 -1.638 2.908", "H 1.526 -0.138 2.213", "H -0.678 0.831 2.094", "H -1.385 -0.665 2.803", "H -1.701 0.931 3.574", "H 1.136 3.013 -3.041", "H 2.055 2.428 -4.141", "H 4.130 2.024 -1.440", "H 3.157 2.967 -2.199", "H 2.741 3.102 0.086", "H 1.359 2.761 0.702"], "saddle 2": ["F 1.432 0.920 -1.897", "Si 0.704 1.295 -0.463", "Si 1.604 -0.230 1.111", "Si 0.105 -0.950 2.769", "Si -1.989 -1.473 1.855", "Si -2.918 0.463 0.910", "Si -3.193 2.072 2.601", "Si -1.246 2.629 3.795", "Si -0.216 0.631 4.477", "Si 0.211 4.002 2.543", "Si -1.623 1.215 -0.900", "O 1.177 2.823 -0.127", "C 0.449 -4.252 -0.719", "N 0.359 -3.614 -2.073", "C -0.117 -4.623 -3.073", "C -0.606 -2.469 -2.022", "C 1.711 -3.106 -2.478", "O 0.305 2.707 -4.042", "O 3.924 3.205 0.041", "O 0.644 4.672 -2.085", "H 2.086 -1.431 0.372", "H 2.791 0.416 1.740", "H 0.695 -2.182 3.376", "H -1.891 -2.569 0.855", "H -2.881 -1.944 2.953", "H -4.270 0.135 0.365", "H -3.784 3.296 1.985", "H -4.230 1.524 3.526", "H -1.758 3.235 5.070", "H 1.109 0.924 5.100", "H -1.034 -0.049 5.526", "H -0.605 5.276 2.517", "H 1.222 4.343 3.618", "H -1.864 0.302 -2.053", "H -2.061 2.580 -1.306", "H 0.821 3.280 0.884", "H -0.547 -4.615 -0.439", "H 1.160 -5.085 -0.774", "H 0.795 -3.499 -0.001", "H 0.601 -5.451 -3.099", "H -0.178 -4.138 -4.054", "H -1.104 -4.983 -2.761", "H -0.642 -1.995 -3.009", "H -0.250 -1.758 -1.271", "H -1.592 -2.852 -1.739", "H 2.406 -3.953 -2.507", "H 2.038 -2.365 -1.741", "H 1.625 -2.646 -3.470", "H 0.419 3.441 -3.394", "H 0.734 1.952 -3.610", "H 4.205 2.562 0.709", "H 2.949 3.080 -0.017", "H 0.868 4.059 -1.342", "H 1.449 5.191 -2.232"], "the products' complex": ["F -1.657 1.497 2.903", "Si -0.942 0.724 1.611", "Si 1.305 1.427 1.891", "Si 1.576 3.749 1.569", "Si -0.506 4.828 1.430", "Si -1.719 4.010 -0.407", "Si -0.505 4.474 -2.360", "Si 1.628 3.495 -2.304", "Si 2.784 4.207 -0.390", "Si 1.440 1.160 -2.311", "Si -2.149 1.701 -0.180", "O -1.134 -0.847 1.722", "C 1.465 -2.416 -0.286", "N 0.432 -3.268 -0.961", "C -0.257 -4.118 0.064", "C -0.576 -2.391 -1.641", "C 1.095 -4.148 -1.977", "O -2.383 -4.052 3.034", "O 0.005 -2.557 3.341", "O -3.250 -2.229 1.044", "H 2.253 0.690 1.011", "H 1.697 1.122 3.299", "H 2.338 4.321 2.719", "H -1.276 4.625 2.689", "H -0.293 6.294 1.267", "H -3.016 4.746 -0.491", "H -0.351 5.950 -2.509", "H -1.250 3.977 -3.551", "H 2.390 3.903 -3.520", "H 3.024 5.675 -0.493", "H 4.114 3.536 -0.332", "H 0.685 0.711 -1.119", "H 0.716 0.687 -3.521", "H -3.603 1.548 0.124", "H -1.908 1.018 -1.481", "H -0.387 -1.848 2.741", "H 2.176 -3.073 0.227", "H 0.959 -1.761 0.431", "H 1.979 -1.822 -1.050", "H 0.493 -4.754 0.549", "H -0.732 -3.462 0.798", "H -1.011 -4.732 -0.443", "H -1.029 -1.734 -0.890", "H -1.338 -3.031 -2.103", "H -0.062 -1.799 -2.406", "H 1.594 -3.511 -2.716", "H 0.327 -4.764 -2.458", "H 1.827 -4.782 -1.462", "H -1.527 -3.608 3.225", "H 2.780 0.517 -2.278", "H -2.444 -1.661 1.257", "H 0.064 -2.144 4.214", "H -3.076 -2.584 0.160", "H -2.767 -3.493 2.323"]}, "run_times": ["search by a learned potential (OrbMol-v2) plus a model of solvation (54 atoms): 1,191 s on 32 vCPUs (AMD EPYC).", "convergence of saddles, with the descents to their ends, by B3LYP-D4 in C-PCM water, in PySCF, 4 runs (54 atoms): 4,706 to 9,299 s each on 32 vCPUs (AMD EPYC, Intel Xeon).", "relaxation of the lowest candidates by B3LYP-D4 in C-PCM water, in PySCF, 3 runs (54 atoms): 2,699 to 4,319 s each on 32 vCPUs (AMD EPYC, Intel Xeon).", "vibrations by B3LYP-D4 in C-PCM water, in PySCF, 27 runs (26 to 54 atoms): 810 to 3,727 s each on 32 vCPUs (AMD EPYC, Intel Xeon).", "def2-TZVPD single points in PySCF, in four functionals in SMD water, and in ωB97M-V also in C-PCM and a vacuum, 7 runs (54 atoms): 1,475 to 2,394 s each on 32 vCPUs (AMD EPYC).", "search by a learned potential (OrbMol-v2) plus a model of solvation, 3 runs (26 to 29 atoms): 38 to 2,044 s each on 16 vCPUs (AMD EPYC).", "relaxation of the lowest candidates by B3LYP-D4 in C-PCM water, in PySCF, 2 runs (26 to 29 atoms): 123 to 715 s each on 16 vCPUs (AMD EPYC).", "relaxation of the lowest candidates by B3LYP-D4 in C-PCM water, in PySCF (28 atoms): 419 s on 8 vCPUs (AMD EPYC).", "vibrations by B3LYP-D4 in C-PCM water, in PySCF (28 atoms): 659 s on 16 vCPUs (AMD EPYC).", "search by a learned potential (OrbMol-v2) plus a model of solvation (3 atoms): 10 s on 4 vCPUs (AMD EPYC).", "relaxation of the lowest candidates by B3LYP-D4 in C-PCM water, in PySCF (3 atoms): 17 s on 4 vCPUs (AMD EPYC).", "vibrations by B3LYP-D4 in C-PCM water, in PySCF (3 atoms): 7 s on 4 vCPUs (AMD EPYC).", "def2-TZVPD single points in PySCF, in four functionals in SMD water, and in ωB97M-V also in C-PCM and a vacuum, 2 runs (26 to 29 atoms): 487 to 718 s each on 8 vCPUs (AMD EPYC, Intel Xeon).", "def2-TZVPD single points in PySCF, in four functionals in SMD water, and in ωB97M-V also in C-PCM and a vacuum, 2 runs (3 to 28 atoms): 18 to 758 s each on 4 vCPUs (AMD EPYC)."]}